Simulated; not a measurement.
{"formula": "Bi(SO3)F", "space_group": "P2_1/m", "property": "spin–orbit splittings at the band edges", "method": {"name": "r²SCAN with spin–orbit coupling", "program": "dft", "known_error": "In our tests on 11 semiconductors with no atom heavier than tellurium, r²SCAN's split-off energies were typically 5% under the measured ones (in Carrier and Wei, arXiv:cond-mat/0403409), while its gaps are usually too narrow, and its spin splittings have had only one test against measurement (Sakano et al., arXiv:1205.3005)."}, "notes": ["The bands, and so the gap, were made self-consistent with spin–orbit coupling, with no atom moved.", "The crystal has an inversion, which with time reversal keeps every level twofold, so no band's spins are split.", "Coordinates of k are in the reciprocal axes of the conventional cell.", "The remaining notes are on the crystal's structure and ground state.", "With spin–orbit coupling a gap in r²SCAN is usually too narrow, so it needn't be nearer the real one than the gap without."], "structure": {"cell": {"a": 4.555, "b": 7.05, "c": 6.488, "beta": 89.46}, "sites": [["Bi", "2e", 0.0908, 0.25, 0.1566], ["S", "2e", 0.8598, 0.25, 0.6674], ["O", "2e", 0.1033, 0.25, 0.5039], ["O", "4f", 0.0569, 0.5838, 0.1866], ["F", "2e", 0.6208, 0.25, 0.1953]], "relaxed_in": "r²SCAN", "starting_structure": "a calculated one, made by putting other elements into a structure from the Materials Project or the Crystallography Open Database and relaxing it with the learned potential PET-OMat"}, "values": {"r²SCAN_gap_without_the_coupling_eV": 3.83, "r²SCAN_gap_with_the_coupling_eV": 2.76, "valence_top_at": "near k = (0.5, 0.42, 0.5)", "conduction_bottom_at": "near k = (0.45, 0.48, 0.38)", "valence_spin_splitting_meV": 0, "valence_spin_splitting_coefficient_α_eV_Å": 0, "conduction_spin_splitting_meV": 0, "conduction_spin_splitting_coefficient_α_eV_Å": 0}, "ground_state": {"method": "r²SCAN", "program": "dft", "energy_above_hull_meV_per_atom": 105, "magnetic_order": "none"}, "notes_on_the_results": {"notes": ["Without the coupling, neither edge is a threefold level that lies clear of the other bands, so no split-off energy is given.", "The remaining notes are on the crystal's structure and ground state.", "Without spin–orbit coupling, a wide gap in r²SCAN of an oxide of Bi is typically within about 10% of the measured edge of absorption."]}, "run_times": {"this_property": ["r²SCAN+SOC single point with band energies (12 atoms, 48 k-points, with a search for the band edges over many further k-points): 15 s on 16 vCPUs (AMD EPYC)."]}}